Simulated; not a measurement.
{"formula": "Mg2HfZr3N6", "space_group": "C2/m", "property": "electric field gradients and quadrupole couplings", "method": {"name": "r²SCAN", "program": "dft", "known_error": "In our tests on 74 crystals, 83 quadrupole couplings of various elements lay typically 10% from the measured ones, and within 25% four times in five, though small ones can be far off."}, "notes": ["The gradients are for atoms at rest. Vzz is the tensor's principal value of largest size. A coupling is the size of eQVzz/h, for the isotope's tabulated quadrupole moment Q (Stone, IAEA, INDC(NDS)-0833, 2021). A site's number counts its element's sites in the structure's order.", "Spin–orbit coupling is left out, which can move the gradients at and beside Hf. In our tests it moved some heavy elements' by next to nothing, and Bi's in Bi₂Se₃ by over half."], "caution": "Some of these results are doubtful; see the notes after them.", "values": {"sites": {"Mg": {"Vzz_1e21_V_per_m2": 0.06, "asymmetry": 1.0, "isotope": "25Mg", "quadrupole_coupling_size_MHz": 0.305, "highest_NQR_line_MHz": 0.081}, "Hf": {"Vzz_1e21_V_per_m2": 2.02, "asymmetry": 0.49, "isotope": "177Hf", "quadrupole_coupling_size_MHz": 164, "highest_NQR_line_MHz": 34.3}, "Zr1": {"Vzz_1e21_V_per_m2": 2.5, "asymmetry": 0.1, "isotope": "91Zr", "quadrupole_coupling_size_MHz": 10.6, "highest_NQR_line_MHz": 3.18}, "Zr2": {"Vzz_1e21_V_per_m2": -1.24, "asymmetry": 0.58, "isotope": "91Zr", "quadrupole_coupling_size_MHz": 5.29, "highest_NQR_line_MHz": 1.5}, "N1": {"Vzz_1e21_V_per_m2": -0.41, "asymmetry": 0.18, "Vzz_axis": "along its bonds to Hf and Zr", "isotope": "14N", "quadrupole_coupling_size_MHz": 0.203, "highest_NQR_line_MHz": 0.161}, "N2": {"Vzz_1e21_V_per_m2": -0.45, "asymmetry": 0.21, "Vzz_axis": "along its bonds to Hf and Zr", "isotope": "14N", "quadrupole_coupling_size_MHz": 0.22, "highest_NQR_line_MHz": 0.177}}}, "structure": {"cell": {"a": 5.532, "b": 9.58, "c": 5.525, "beta": 109.4}, "sites": [["Mg", "4g", 0, 0.3338, 0], ["Hf", "2a", 0, 0, 0], ["Zr", "2d", 0, 0.5, 0.5], ["Zr", "4h", 0, 0.1698, 0.5], ["N", "4i", 0.2453, 0, 0.7492], ["N", "8j", 0.2473, 0.1647, 0.248]], "relaxed_in": "r²SCAN", "starting_structure": "a calculated one from the Alexandria database"}, "ground_state": {"method": "r²SCAN", "program": "dft", "energy_above_hull_meV_per_atom": 46, "magnetic_order": "none"}, "notes_on_the_results": {"notes": ["By Löwdin's projections, N1's p orbital along the axis of Vzz holds 1.47 electrons, and the two across it 1.49 each on average; N2's p orbital along the axis of Vzz holds 1.47 electrons, and the two across it 1.49 each on average. These counts move charge from anions to cations, so they compare only between sites with like neighbours, and to about 0.03 electron. In our tests an imbalance of under 0.2 electron followed the gradient poorly.", "At Mg, Hf, Zr1 and Zr2, a coarser mesh of k-points may change the gradient by up to a quarter, or by 0.04 × 10²¹ V/m² where it is small.", "Where the asymmetry is near 1, Vzz's sign and axis say little."]}, "run_times": {"this_property": ["r²SCAN single point with electric field gradients, 2 runs (12 atoms): 11 s (9×9×9 k-mesh) and 21 s (1,584 k-points) on 16 vCPUs (AMD EPYC).", "r²SCAN single point (12 atoms, 9×9×9 k-mesh): 21 s on 16 vCPUs (AMD EPYC).", "Together these used 14 vCPU-minutes."]}}